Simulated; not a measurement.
{"formula": "CsGdMnSe3", "space_group": "Cmcm", "property": "effective masses", "method": {"name": "r²SCAN+rVV10 without spin–orbit coupling or phonons, as the bare bands' conductivity masses, averaged over each edge's carriers at 300 K", "program": "The DFT code and BoltzTraP2 26.3.1", "known_error": "We have no test on magnets or on bands as narrow as its electrons' and holes', whose masses depend strongly on the functional, and whose real carriers often hop as small polarons."}, "notes": ["A carrier's mass is the harmonic mean over directions.", "The distance to the next band is the least at one k-point, among the states within 0.1 eV of the edge.", "The masses are averaged over magnetic domains.", "Spin–orbit coupling on its heavy atoms can change the masses markedly.", "The moments are held in their order, which a real crystal may have lost at 300 K. Another order, even of nearly the same energy, can halve or double a heavy mass.", "The remaining notes are on the crystal's structure and ground state.", "Without a U, the gap in r²SCAN+rVV10 of a compound with moments on an open d shell can be several times too narrow.", "r²SCAN+rVV10 can choose the wrong magnetic order, or give one to a crystal that really has none."], "caution": "The crystal's structure or ground state is in some doubt; see the notes after the results.", "structure": {"cell": {"a": 4.205, "b": 15.741, "c": 11.109}, "sites": [["Cs", "4c", 0, 0.2605, 0.25], ["Gd", "4a", 0, 0, 0], ["Mn", "4c", 0, 0.5404, 0.25], ["Se", "4c", 0, 0.9473, 0.25], ["Se", "8f", 0, 0.3797, 0.5571]], "relaxed_in": "r²SCAN+rVV10", "starting_structure": "a measured one from the Crystallography Open Database"}, "values": {"electron_mass_mₑ": 3.4, "electron_masses_by_direction_mₑ": {"along c": 2.1, "along a": 2.7, "along b": 24}, "electron_density_of_states_mass_mₑ": 3.8, "effective_density_of_conduction_states_at_300_K_per_cm3": 1.8e+20, "distance_to_the_next_conduction_band_of_its_spin_eV": 0.02, "hole_mass_mₑ": 3.8, "hole_masses_by_direction_mₑ": {"along b": 3.1, "along a": 4.1, "along c": 4.6}, "hole_density_of_states_mass_mₑ": 6.6, "effective_density_of_valence_states_at_300_K_per_cm3": 4.2e+20, "distance_to_the_next_valence_band_of_its_spin_eV": 0.0}, "ground_state": {"method": "r²SCAN+rVV10", "program": "dft", "energy_above_hull_meV_per_atom": 0, "magnetic_order": "antiferromagnetic"}, "notes_on_the_results": {"notes": ["The magnetic cell is twice as large as the crystal's primitive cell. That folds the bands, so the next band can be the same one, brought from another wavevector.", "The remaining notes are on the crystal's structure and ground state.", "In its magnetic order, a distortion shifts atoms by up to 0.01 Å, which is averaged out in the structure that is given."]}, "run_times": {"this_property": ["r²SCAN+rVV10 single point with band energies, 9 runs (24 atoms, 60 k-points, spin-polarised): from 52 s (bands at 2 k-points) to 7.6 min (bands at 255 k-points) on 16 vCPUs (AMD EPYC), summing to 47 min.", "BoltzTraP2, band interpolation and Boltzmann transport (24 atoms, 26 bands, 690 irreducible k-points): 12 s on 4 vCPUs (AMD EPYC).", "Together these used 13 vCPU-hours."]}}